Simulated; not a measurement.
{"formula": "Ti6RhZn5", "space_group": "Immm", "property": "magnetic moments under pressure", "method": {"name": "r²SCAN, from cells of slightly less and more volume with the shape and atoms relaxed, at 0 K", "program": "dft", "known_error": "In our tests of r²SCAN on three strongly magnetic metals, the net moment's fall with pressure was within 12% of the measured one in two of them, but three times too small in YFe₂, and in 29 crystals whose d ln m/d ln V was 1 or more, another meta-GGA found no magnetic order in half, and typically differed by a factor of two in the rest."}, "caution": "The crystal's structure or ground state is in some doubt; see the notes after the results.", "structure": {"cell": {"a": 4.379, "b": 6.329, "c": 13.184}, "sites": [["Ti", "4g", 0, 0.2466, 0], ["Ti", "8l", 0, 0.2514, 0.3335], ["Rh", "2b", 0, 0.5, 0.5], ["Zn", "2c", 0.5, 0.5, 0], ["Zn", "4i", 0, 0, 0.1676], ["Zn", "4j", 0.5, 0, 0.3334]], "relaxed_in": "r²SCAN", "starting_structure": "a calculated one from the Alexandria database"}, "values": {"log_moment_slope_with_log_volume": 5.52, "hydrostatic_bulk_modulus_GPa": 125}, "ground_state": {"method": "r²SCAN", "program": "dft", "energy_above_hull_meV_per_atom": 63, "magnetic_order": "antiferromagnetic"}, "notes_on_the_results": {"notes": ["With 2% less and more volume (steps of 0.02 in ln V), and the shape and atoms relaxed, in the same magnetic order, the pressure changes by +2.62 and −2.39 GPa, which is a bulk modulus of 125 GPa. Each 1% of volume changes a by 0.26%, b by 0.47% and c by 0.27%.", "The integral of the spin density's size, which is 0.32 μB per atom, changes by −11.63% when squeezed and by +10.44% when stretched, so d ln m/d ln V is 5.52.", "The remaining notes are on the crystal's structure and ground state.", "Only some starts reach its moments, and DFT often gives such a metal moments that the real one lacks, so this one's may not be real."]}, "run_times": {"this_property": ["r²SCAN relaxation in a fixed cell, 8 runs (24 atoms, 252 k-points, spin-polarised): from 73 s (1 step) to 3.4 min (3 steps) on 16 vCPUs (Intel Xeon), summing to 20 min."]}}